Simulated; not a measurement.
{"formula": "Y3Al5O12", "space_group": "Ia-3d", "property": "a dopant's or impurity's charge states, levels and formation energy", "of": {"defect": "interstitial Si"}, "series": ["Guests between the atoms in Y3Al5O12 (Ia-3d)", "Si between the atoms in different crystals"], "results": {"r²SCAN": {"method": {"name": "r²SCAN supercell at one k-point, searched from several starting structures in PBEsol, with more supplied afterwards, corrected for its size, and set against HSE06's band edges, with the energies of the states that are stable or nearly so from a larger supercell of 160 atoms", "program": "VASP 6.6.1 for the supercells and the alignment of the band edges, and our DFT code for the host's permittivities, gap in HSE06 and competing phases, with our own scripts for the search, the relaxations and the size correction", "known_error": "As it's run here, against 10 measured levels of interstitials (all in Si or Ge), this method was 0.08 eV off on average, or 7% of the gap (18% at worst), where guessing mid-gap is 27% off. Any that it didn't find in the gap (2) count as at its edge. That passed our mark. The tests of the method as it's run here weren't blind: the calculation, and our rules for which values count, were refined after results on those cases had been seen, though nothing was fitted to them. Formation energies were checked only for 8 interstitial 3d metals in Si, and were 0.43 eV (16%) from measured ones on average, and mostly too low.", "formation_energies": "They are VASP's, all lowered by 0.18 eV, which is our DFT code's difference from it on single points at a charge of +4, each with its own elements. That is because VASP's PAW files here are lighter. At a charge of 0 the shifted energy still lies about 0.12 eV below our DFT code's."}, "values": {"host_band_gap_in_HSE06_eV": 6.25, "stable_charges": [4, 2, 0], "further_charges_may_be_stable": true, "transition_levels": [{"charges": "+4/+2", "above_valence_band_eV": 4.06, "below_conduction_band_eV": 2.19}, {"charges": "+2/0", "above_valence_band_eV": 5.19, "below_conduction_band_eV": 1.06}], "formation_energy_with_fermi_level_at_valence_band_top_eV": {"+4": -10.59, "+3": -5.86, "+2": -2.47, "+1": 3.04, "0": 7.91}, "formation_energy_with_fermi_level_in_mid_gap_eV": 1.92, "growth_for_these_energies": {"favours_the_defect": "most", "chemical_potentials_from_elements_at_0_K_eV": {"Si": 0.0}, "in_equilibrium_with": ["elemental Si"]}, "capture_of_a_carrier": {"charge_before": 0, "captures": "hole", "zero_phonon_line_eV": 4.88, "relaxation_energy_eV": 1.16, "mean_phonon_energy_meV": 73, "huang_rhys_factor": 15.9, "classical_barrier_to_nonradiative_capture_eV": 2.98, "emission_peak_if_radiative_eV": 3.72, "emission_width_at_300_K_eV": 0.73}}, "bader_charges": {"method": "Bader's partition of r²SCAN's density in our DFT code, on VASP's structures and spins, in units of e. They are usually much smaller than formal charges.", "by_the_cell's_charge": {"+4": {"guest": 3.3, "nearest_neighbours": [{"element": "O", "count": 4, "mean_charge": -1.67}]}, "+2": {"guest": 1.8, "nearest_neighbours": [{"element": "O", "count": 3, "mean_charge": -1.68}]}, "0": {"guest": 0.42, "nearest_neighbours": [{"element": "O", "count": 2}]}}}, "second_code": {"method": "Our DFT code repeated the stable states in r²SCAN as single points on VASP's structures and spins, with its own PAW files and its own energies of the elements. It then searched each for a lower electronic state, with the spin free and the atoms held. The structures, the band edges, any change in a larger supercell and any hydrogen-like estimate are taken from the first calculation, so those aren't checked.", "levels_above_valence_band": {"(+4/+2)": {"VASP_eV": 4.06, "dft_eV": 4.11, "difference_as_percent_of_the_gap": 0.8}, "(+2/0)": {"VASP_eV": 5.19, "dft_eV": 5.21, "difference_as_percent_of_the_gap": 0.2}}, "formation_energy_from_the_elements_in_mid_gap": {"VASP_eV": 2.1, "dft_eV": 1.92, "difference_as_percent": -8.7}, "search_by_charge": {"+4": "It found no state more than 0.05 eV lower.", "+2": "It found no state more than 0.05 eV lower.", "0": "It found no state more than 0.05 eV lower."}}}, "HSE06": {"method": {"name": "HSE06 supercell at one k-point, with the atoms relaxed from where r²SCAN left them after a search in PBEsol, and from the structures that were supplied afterwards, and corrected for its size, with r²SCAN's changes of energy in a larger supercell of 160 atoms", "program": "Our DFT code, after the semilocal runs in VASP 6.6.1, with our own scripts for the search, the relaxations and the size correction", "known_error": "As it's run here, against 9 measured levels of interstitials (all in Si or Ge), this method was 0.13 eV off on average, or 12% of the gap (28% at worst), where guessing mid-gap is 26% off. Any that it didn't find in the gap (2) count as at its edge. That missed our pass mark, since it lacked over a fifth of the levels. It gave no value for 1 more. The tests of the method as it's run here weren't blind: the calculation, and our rules for which values count, were refined after results on those cases had been seen, though nothing was fitted to them."}, "values": {"host_band_gap_eV": 6.28, "stable_charges": [4, 2, 0], "further_charges_may_be_stable": true, "transition_levels": [{"charges": "+4/+2", "above_valence_band_eV": 4.08, "below_conduction_band_eV": 2.21}, {"charges": "+2/0", "above_valence_band_eV": 5.17, "below_conduction_band_eV": 1.12}]}}, "DD-RSH-CAM": {"method": {"name": "DD-RSH-CAM supercell at one k-point, with the atoms relaxed from where r²SCAN left them after a search in PBEsol, and from the structures that were supplied afterwards, and corrected for its size, with r²SCAN's changes of energy in a larger supercell of 160 atoms", "program": "Our DFT code, after the semilocal runs in VASP 6.6.1, with our own scripts for the search, the relaxations and the size correction", "known_error": "As it's run here, against 9 measured levels of interstitials (all in Si or Ge), this method was 0.23 eV off on average, or 20% of the gap (54% at worst), and mostly too high, where guessing mid-gap is 26% off. Any that it didn't find in the gap (2) count as at its edge. That missed our pass mark, since it lacked over a fifth of the levels. It gave no value for 1 more. The tests of the method as it's run here weren't blind: the calculation, and our rules for which values count, were refined after results on those cases had been seen, though nothing was fitted to them."}, "values": {"host_band_gap_eV": 8.08, "stable_charges": [4, 2, 0], "further_charges_may_be_stable": true, "transition_levels": [{"charges": "+4/+2", "above_valence_band_eV": 5.37, "below_conduction_band_eV": 2.71}, {"charges": "+2/0", "above_valence_band_eV": 6.37, "below_conduction_band_eV": 1.71}]}}}, "formation_energy_from_the_elements_in_mid_gap": {"about": "The guest comes from its element at 0 K, and any atom that it replaces returns to its own, so no compound limits their chemical potentials. The Fermi level is in the middle of HSE06's gap, and each method has its own lowest charge there. The elements have r²SCAN's structures and magnetic orders in each method, but for weak moments and moves worth under 0.05 eV, and any change that r²SCAN found in a larger supercell is added in each. Unless it's noted otherwise, the r²SCAN and rev-vdW-DF2 values are VASP's, shifted by our DFT code's difference from it on single points in r²SCAN. The HSE06 value comes from the same code and supercells as its levels, with no dispersion forces. The rev-vdW-DF2 value comes from single points in VASP on r²SCAN's structures and spins, at each charge within 0.5 eV of the lowest in r²SCAN. HSE06's and rev-vdW-DF2's formation energies haven't been checked against measurements.", "r²SCAN": {"program": "VASP, shifted towards our DFT code", "charge": 4, "energy_eV": 1.92}, "HSE06": {"program": "our DFT code", "charge": 4, "energy_eV": 1.84, "by_charge_with_fermi_level_at_valence_band_top_eV": {"+4": -10.72, "+2": -2.57, "0": 7.77}}, "rev-vdW-DF2": {"program": "VASP, shifted towards our DFT code", "charge": 4, "energy_eV": 2.25}, "agreement": {"on_the_sign": "they agree", "spread_eV": 0.41, "spread_as_percent_of_the_mean_size": 20}}, "explaining_quantities": {"about": "These are for the first supercell, and the charges that came out stable, except those whose energy is only an estimate. Each functional relaxes from the last one's structure, and stops once it's predicted to gain under 8 meV more (16 in r²SCAN, after its first step), so distances may be a few hundredths of an Å off its own minimum, or still the last one's. One k-point can split bonds that should be equal, by as much as 6% for a soft centre in a narrow gap, and so a splitting of that size doesn't show a real distortion. A guest's move off its site may be false too. Orbitals are Kohn–Sham ones at the supercell's one k-point, which misses the band edges, and count from that functional's own valence-band top with no correction for the cell's charge, so they aren't transition levels. The nearest atoms needn't all be bonded.", "host_band_edges_on_r²SCAN's_structure_with_the_mean_potentials_aligned": {"r²SCAN": {"valence_band_top_eV": 0.0, "conduction_band_bottom_eV": 5.12}, "HSE06": {"valence_band_top_eV": -0.83, "conduction_band_bottom_eV": 5.42}}, "host_static_permittivity_in_r²SCAN_principal_values": [11.2, 11.2, 11.2], "r²SCAN": {"moments_and_shares": "within VASP's atomic spheres", "by_charge": {"+4": {"nearest_atoms_Å": {"O": [1.6, 1.63, 1.68]}, "largest_move_of_a_host_atom_Å": 2.39, "the_cell's_moment_μB": 0, "highest_filled_orbital": {"eV": -0.08, "percent_on_the_guest": 0}, "lowest_empty_orbital": {"eV": 5.31, "percent_on_the_guest": 0}}, "+2": {"nearest_atoms_Å": {"O": [1.74, 1.76], "Al": [2.47]}, "largest_move_of_a_host_atom_Å": 1.59, "the_cell's_moment_μB": 0, "highest_filled_orbital": {"eV": 2.53, "percent_on_the_guest": 30}, "lowest_empty_orbital": {"eV": 5.33, "percent_on_the_guest": 0}}, "0": {"nearest_atoms_Å": {"O": [1.7, 1.77, 2.39], "Al": [2.29]}, "largest_move_of_a_host_atom_Å": 1.55, "the_cell's_moment_μB": 0, "highest_filled_orbital": {"eV": 3.63, "percent_on_the_guest": 26}, "lowest_empty_orbital": {"eV": 5.49, "percent_on_the_guest": 0}}}}, "HSE06": {"moments_and_shares": "Hirshfeld's and Voronoi's, in our DFT code", "by_charge": {"+4": {"nearest_atoms_Å": {"O": [1.59, 1.63, 1.68]}, "largest_move_of_a_host_atom_Å": 2.39, "the_cell's_moment_μB": 0, "highest_filled_orbital": {"eV": -0.08, "percent_on_the_guest": 0}, "lowest_empty_orbital": {"eV": 6.51, "percent_on_the_guest": 0}}, "+2": {"nearest_atoms_Å": {"O": [1.73, 1.75], "Al": [2.46]}, "largest_move_of_a_host_atom_Å": 1.59, "the_cell's_moment_μB": 0, "highest_filled_orbital": {"eV": 2.83, "percent_on_the_guest": 37}, "lowest_empty_orbital": {"eV": 6.52, "percent_on_the_guest": 1}}, "0": {"nearest_atoms_Å": {"O": [1.7, 1.77, 2.38], "Al": [2.28]}, "largest_move_of_a_host_atom_Å": 1.54, "the_cell's_moment_μB": 0, "highest_filled_orbital": {"eV": 3.99, "percent_on_the_guest": 32}, "lowest_empty_orbital": {"eV": 6.65, "percent_on_the_guest": 1}}}}, "DD-RSH-CAM": {"moments_and_shares": "Hirshfeld's and Voronoi's, in our DFT code", "by_charge": {"+4": {"nearest_atoms_Å": {"O": [1.59, 1.61, 1.62, 1.66]}, "largest_move_of_a_host_atom_Å": 2.39, "the_cell's_moment_μB": 0, "highest_filled_orbital": {"eV": -0.09, "percent_on_the_guest": 0}, "lowest_empty_orbital": {"eV": 8.34, "percent_on_the_guest": 0}}, "+2": {"nearest_atoms_Å": {"O": [1.71, 1.72], "Al": [2.48]}, "largest_move_of_a_host_atom_Å": 1.6, "the_cell's_moment_μB": 0, "highest_filled_orbital": {"eV": 3.29, "percent_on_the_guest": 39}, "lowest_empty_orbital": {"eV": 8.31, "percent_on_the_guest": 0}}, "0": {"nearest_atoms_Å": {"O": [1.69, 1.75, 2.42], "Al": [2.3]}, "largest_move_of_a_host_atom_Å": 1.56, "the_cell's_moment_μB": 0, "highest_filled_orbital": {"eV": 4.63, "percent_on_the_guest": 33}, "lowest_empty_orbital": {"eV": 8.47, "percent_on_the_guest": 1}}}}}, "structure": {"host": {"relaxed_in": "r²SCAN", "relaxed_by": "our DFT code", "cell": {"a": 12.01}, "sites": [["Y", "24c", 0.125, 0, 0.25], ["Al", "16a", 0, 0, 0], ["Al", "24d", 0.375, 0, 0.25], ["O", "96h", 0.0307, 0.0504, 0.649]], "starting_structure": "a measured one from the Crystallography Open Database"}, "defect_in_r²SCAN": {"supercell_vectors_Å": [[6.005, 6.005, -6.005], [6.005, 6.005, 6.005], [6.005, -6.005, -6.005]], "the_16_nearest_atoms_from_the_guest_by_charge_Å": {"+4": [["O", 0.41, -1.11, -1.07], ["O", 1.12, 0.6, 1.02], ["O", -1.25, -0.22, 1.04], ["O", -0.64, 1.33, -0.81], ["Al", -1.27, 1.99, 0.83], ["Y", -0.07, -0.04, 3.04], ["Y", -0.17, 0.06, -3.07], ["O", 2.47, -1.74, 0.86], ["Al", 2.93, 0.02, 1.49], ["O", 1.63, 2.74, -0.88], ["O", -1.94, -2.57, -0.88], ["Al", -0.2, -3.0, -1.53], ["Y", 2.78, -1.44, -1.47], ["O", 2.17, 0.45, -2.69], ["O", -0.59, 2.4, 2.49], ["O", -2.95, 1.78, 0.75]], "+2": [["O", 1.6, -0.31, -0.25], ["O", -0.44, 1.57, -0.61], ["O", -0.49, 0.61, 1.58], ["Al", -1.03, -1.97, -1.07], ["Al", 0.07, 2.29, 1.09], ["O", -0.41, -0.83, -2.36], ["Y", -2.67, 0.83, 0.34], ["O", 0.19, -2.82, -0.03], ["O", -2.43, -1.59, 0.0], ["Al", 1.99, -2.15, 0.36], ["O", 1.31, -1.69, 2.11], ["Y", -1.13, -2.2, 1.82], ["O", 1.78, 2.26, 1.12], ["Al", -1.06, 0.92, -2.79], ["Y", 1.95, -0.56, -2.68], ["O", -2.79, 0.57, -2.01]], "0": [["O", 0.5, -1.53, 0.57], ["O", 0.87, 0.84, -1.29], ["Al", -1.95, -0.16, -1.19], ["O", -1.96, 1.37, -0.14], ["Al", 0.94, 1.17, 2.04], ["O", 2.32, 0.62, 1.0], ["Al", -0.4, -1.75, 2.33], ["Y", -0.41, 2.85, -0.7], ["O", -0.07, 0.02, 2.99], ["Al", 2.62, 1.29, -0.77], ["O", -2.16, -1.12, 1.83], ["O", -1.51, -1.54, -2.22], ["Y", -1.91, 1.32, 2.15], ["O", -0.03, 2.65, 1.76], ["Y", -0.48, -3.09, -0.8], ["Y", 2.69, -1.79, 0.75]]}}}, "notes": {"on all the methods": ["Charges from +4 to 0 were calculated, in a supercell of 80 atoms whose images lie 10.4 Å apart. There, at one mean-value k-point, away from Γ, VASP relaxed 104 defect structures with PBEsol, and then, with r²SCAN, the best at each charge that the defect held. A relaxation stops, often at its first step in the second functional, once it is predicted to gain under 4 meV more in the first or 8 meV in the second (16 after its first step), and that gain is counted. One that runs out of steps may have up to 50 meV left. The size correction (after Kumagai and Oba) uses a static permittivity of 11.2. Of the structures in PBEsol, 60 began from random places, at charges of +4, +3, +2, +1 and 0, and one of these came to no usable end. Where PBEsol left other forms near the best there, the lowest few were relaxed in r²SCAN too. Last, eight in PBEsol began from the best structure of a nearby charge. That stage, with its finds carried to nearby charges, lowered the first supercell's own state by 0.10 eV at +4, 0.36 eV at +3, 0.58 eV at +2, 0.63 eV at +1 and 0.51 eV at 0. Since the first supercell's size can decide between close structures, one more of them, at a charge of +4, was relaxed in r²SCAN in a larger one too. No clearly lower state came of that. After all that, one more structure was supplied, since other runs of ours suggested a lower state or a further stable charge. At +4 there was one that we had reached by relaxations, at this charge or others, from a starting structure with the guest in a host atom's place and that atom beside it. That one was relaxed in r²SCAN in the first supercell and, if it was sound there, in the larger one, which decides. That lowered r²SCAN's own state by 0.72 eV at +4. Each form that we had reached so was also tried in PBEsol at any nearby charge where it seemed promising, and only the best were supplied.", "No run was made at a negative charge, since the search stops where PBEsol shows no level of the defect's own for more electrons, so such a state isn't ruled out.", "But for what was supplied, only its likeliest places and some random ones were calculated, so a lower one may have been missed.", "A guest that takes a host atom's site, and leaves that atom between the others, can count as this defect too, but the search often misses such forms. The values aren't compared with those of the two as separate defects, which may cost less.", "At a charge of +4 it has in effect taken one Al's site in the first supercell, so the atom without a site is the host's.", "Only the nearest neighbours are listed, so longer bonds may be left out.", "Every value leaves out spin–orbit coupling, which in r²SCAN hardly changes the host's gap.", "The host was relaxed with its symmetry kept. On a coarser k-mesh that both codes took, VASP's gap with the supercell's PAW files differs from our DFT code's in HSE06 by +0.012 eV (+0.2%).", "DD-RSH-CAM's share of exact exchange comes from the electronic permittivity in r²SCAN, and wasn't made self-consistent. Fitted to the screening in the random-phase approximation on r²SCAN's bands, its inverse range is 1.45 Å⁻¹.", "The search can still miss a lower structure. In 91 settled defects of a random sample, twelve further random starting structures at each charge that they held lowered the least energy at some Fermi level by over 0.1 eV in 11, in r²SCAN's first supercell. The median of those falls was 0.4 eV (17% of the gap), and the largest 1.9 eV. Counting unstable charges too, 27 of 424 states fell by over 0.1 eV. This record's values include no such further random structures.", "At a charge of +4 and +3, the stage with random starts replaced the search's earlier state, for a gain of under 0.5 eV. That earlier state may not have gone on to any larger supercell or hybrid, where it could be the lower. ", "To scale any error here, 0.1 eV is 1.6% of this crystal's gap in HSE06. The tests and other runs of ours that the methods' notes cite mostly used earlier builds of the programs."], "on r²SCAN": ["Aligned by the mean electrostatic potential, HSE06's valence-band top lies 0.83 eV below r²SCAN's, and its conduction-band bottom 0.31 eV above r²SCAN's, whose gap is 5.12 eV with the supercell's settings. Unless it is said below, a deep level stays put while those edges move, so its depth changes by that edge's shift.", "With r²SCAN, VASP also relaxed the states that are stable or nearly so in a larger supercell, of 160 atoms whose images lie 12.0 Å apart, and corrected them likewise. That changed their energies by +0.05 eV at +4, −0.05 eV at +3, +0.08 eV at +2, +0.01 eV at +1 and +0.10 eV at 0. The results include those changes, while the structures and the relaxation that follows a capture are the first cell's. Any other charge takes the change of the nearest one that was repeated. Counting from the valence-band top, the first cell alone gave (+4/+2) at 4.04 eV; (+2/0) at 5.18 eV.", "The level (+4/+2) takes more than one electron at once (negative U), and there the charge +3 lies 0.67 eV higher. The level (+2/0) takes more than one electron at once (negative U), and there the charge +1 lies 0.31 eV higher.", "At a charge of +4, it has 4 O at 1.60 to 1.68 Å, and one Al atom has moved 2.4 Å away from it. At a charge of 0, it has 2 O at 1.70 to 1.77 Å, and one Al atom has moved 1.5 Å away from it.", "At a charge of 0 the defect can capture a hole from the valence-band top, which frees 4.88 eV. The atoms then move, by 2.0 amu^½ Å in mass-weighted distance, and give 1.16 eV to phonons, so the emission peaks at 3.72 eV. Of that relaxation, 0.41 eV is the correction for the cell's size, mostly for the ions' polarisation beyond it. The motion and its forces are only those within the cell. By the forces that set off that motion, the phonons' mean energy is 73 meV, and so the Huang–Rhys factor is 16. That makes the band 0.69 eV wide at half its height in the cold, and 0.73 eV at 300 K. The two states' parabolas cross 3.0 eV up, which is the classical barrier to capture without light. Any error in HSE06's gap passes into these energies. This capture is at the level (+1/0), 4.88 eV above the valence-band top and 1.38 eV below the conduction-band bottom. That isn't among the levels above, since the state at a charge of +1 misses being stable by 0.31 eV where it comes nearest. In that state, with one unpaired electron and 52% of the atoms' spin on one Si, one Al and one O, it has 2 O at 1.67 to 1.71 Å, and one Al atom has moved 1.6 Å away from it. Stiff modes rule the phonons' mean energy, so the Huang–Rhys factor is a lower bound. The hole is taken from its band's edge, though by this method it first traps itself in this crystal, by 0.66 eV, which would lower the zero-phonon line by as much. In our tests of an earlier version of this method in GaN, emission peaks were 0.15 to 0.9 eV too low, or 4 to 26% of its gap.", "With the Fermi level less than 2.65 eV above the valence-band top its energy is below zero, so it would form until it had pushed the Fermi level back.", "The size correction reaches 3.2 eV in the first supercell, so the energy at a charge of +4 and +3 is less sure. HSE06 often makes so wide a gap too narrow, by a few tenths of an eV or, in the widest, by over 2 eV, so levels may lie further from one edge or both than is given, and one just inside the true gap may be missed. The edges' error also passes into the formation energies of charged states, and of those with a shallow or localised carrier.", "The chemical potentials rest on energies at 0 K in r²SCAN, by our DFT code, of the elements, the host and any competing phases, each relaxed within its symmetry and searched for lower magnetic states in small cells. Those phases were picked from lists of known and predicted crystals by earlier calculations and learned potentials' estimates, so one may have been missed. Unmeasured cells that seem to be only the host with a little of the guest weren't counted."], "on HSE06": ["Our DFT code then relaxed the perfect cell and six of the defect's structures in HSE06, on the same lattice. The perfect cell's atoms moved by up to 0.01 Å, which gained 0.02 eV, and the defect's structures were given the same moves beforehand. The valence-band top and the gap of 6.28 eV are HSE06's by our DFT code for the crystal's own cell, whose atoms were relaxed likewise, but on a k-mesh and with its symmetry kept. That widened the gap by 0.03 eV.", "At each structure's end our DFT code searched for a lower electronic state, with the net spin free. The atoms were held in that search, so it can miss a state that is lower only once they have moved. For the states that count it found none more than 0.03 eV lower.", "Last, this hybrid relaxed the defect straight from each supplied structure. At +4 that gave the state that counts, whose gain on relaxing is from there.", "With r²SCAN, VASP also relaxed the states that are stable or nearly so in a larger supercell, of 160 atoms whose images lie 12.0 Å apart, and corrected them likewise. That changed their energies by +0.05 eV at +4, −0.05 eV at +3, +0.08 eV at +2, +0.01 eV at +1 and +0.10 eV at 0. HSE06 wasn't run in that cell, and its energies at those charges are given the same changes. Any other charge takes the change of the nearest one that was repeated.", "As the Fermi level rises through the gap, the defect's charge goes from +4 to +2, then 0. (+4/+2) lies 4.08 eV above the valence-band top and 2.21 eV below the conduction-band bottom. It takes more than one electron at once (negative U), and there the charge +3 lies 0.78 eV higher. (+2/0) lies 5.17 eV above the valence-band top and 1.12 eV below the conduction-band bottom. It takes more than one electron at once (negative U), and there the charge +1 lies 0.37 eV higher. No negative state was found to be stable in the gap.", "Counting from the valence-band top, the study from r²SCAN's energies, in HSE06's gap of 6.25 eV on r²SCAN's structure, has (+4/+2) at 4.06 eV; (+2/0) at 5.19 eV.", "At a charge of +4, it has 4 O at 1.59 to 1.68 Å, and one Al atom has moved 2.4 Å away from it. At a charge of 0, it has 2 O at 1.70 to 1.77 Å, and one Al atom has moved 1.5 Å away from it.", "The defect's own relaxation in HSE06 gained 0.02 eV at +4, 0.02 eV at +3, 0.03 eV at +2, 0.02 eV at +1 and 0.01 eV at 0.", "The following capture's numbers are only for information, and aren't settled, since one of its two states isn't counted as stable. At a charge of 0 the defect can capture a hole from the valence-band top, which frees 4.79 eV. The atoms then move, by 2.1 amu^½ Å in mass-weighted distance, and give 1.24 eV to phonons, so the emission peaks at 3.56 eV. Of that relaxation, 0.42 eV is the correction for the cell's size, mostly for the ions' polarisation beyond it. The motion and its forces are only those within the cell. By the forces that set off that motion, the phonons' mean energy is 74 meV, and so the Huang–Rhys factor is 17. That makes the band 0.71 eV wide at half its height in the cold, and 0.76 eV at 300 K. The two states' parabolas cross 2.6 eV up, which is the classical barrier to capture without light. Any error in HSE06's gap passes into these energies. This capture is at the level (+1/0), 4.79 eV above the valence-band top and 1.49 eV below the conduction-band bottom. That isn't among the levels above, since the state at a charge of +1 misses being stable by 0.37 eV where it comes nearest. In that state, with one unpaired electron and 48% of the atoms' spin on one Si and one Al, it has 2 O at 1.66 to 1.70 Å, and one Al atom has moved 1.6 Å away from it.", "HSE06 often makes so wide a gap too narrow, by a few tenths of an eV or, in the widest, by over 2 eV, so levels may lie further from one edge or both than is given, and one just inside the true gap may be missed."], "on DD-RSH-CAM": ["Our DFT code then relaxed the perfect cell and six of the defect's structures in DD-RSH-CAM, on the same lattice. The perfect cell's atoms moved by up to 0.02 Å, which gained 0.08 eV, and the defect's structures were given the same moves beforehand. The valence-band top and the gap of 8.08 eV are DD-RSH-CAM's by our DFT code for the crystal's own cell, whose atoms were relaxed likewise, but on a k-mesh and with its symmetry kept. That widened the gap by 0.01 eV. DD-RSH-CAM's share of exact exchange falls from 100% at short range to 29% at long range, which is the inverse of the crystal's electronic permittivity, and is half way between at 0.3 Å.", "At each structure's end our DFT code searched for a lower electronic state, with the net spin free. The atoms were held in that search, so it can miss a state that is lower only once they have moved. For the states that count it found none more than 0.03 eV lower.", "Last, this hybrid relaxed the defect straight from each supplied structure. At +4 that gave the state that counts, whose gain on relaxing is from there.", "With r²SCAN, VASP also relaxed the states that are stable or nearly so in a larger supercell, of 160 atoms whose images lie 12.0 Å apart, and corrected them likewise. That changed their energies by +0.05 eV at +4, −0.05 eV at +3, +0.08 eV at +2, +0.01 eV at +1 and +0.10 eV at 0. DD-RSH-CAM wasn't run in that cell, and its energies at those charges are given the same changes. Any other charge takes the change of the nearest one that was repeated.", "As the Fermi level rises through the gap, the defect's charge goes from +4 to +2, then 0. (+4/+2) lies 5.37 eV above the valence-band top and 2.71 eV below the conduction-band bottom. It takes more than one electron at once (negative U), and there the charge +3 lies 0.86 eV higher. (+2/0) lies 6.37 eV above the valence-band top and 1.71 eV below the conduction-band bottom. It takes more than one electron at once (negative U), and there the charge +1 lies 0.29 eV higher. No negative state was found to be stable in the gap.", "Counting from the valence-band top, the study from r²SCAN's energies, in HSE06's gap of 6.3 eV, has (+4/+2) at 4.06 eV; (+2/0) at 5.19 eV. That puts (+4/+2) 2.20 eV and (+2/0) 1.06 eV below HSE06's conduction-band bottom.", "At a charge of +4, it has 4 O at 1.59 to 1.66 Å, and one Al atom has moved 2.4 Å away from it. At a charge of 0, it has 2 O at 1.69 to 1.75 Å, and one Al atom has moved 1.6 Å away from it.", "The defect's own relaxation in DD-RSH-CAM gained 0.08 eV at +4, 0.09 eV at +3, 0.12 eV at +2, 0.11 eV at +1 and 0.06 eV at 0.", "The following capture's numbers are only for information, and aren't settled, since one of its two states isn't counted as stable. At a charge of 0 the defect can capture a hole from the valence-band top, which frees 6.08 eV. The atoms then move, by 2.3 amu^½ Å in mass-weighted distance, and give 1.32 eV to phonons, so the emission peaks at 4.76 eV. Of that relaxation, 0.43 eV is the correction for the cell's size, mostly for the ions' polarisation beyond it. The motion and its forces are only those within the cell. By the forces that set off that motion, the phonons' mean energy is 76 meV, and so the Huang–Rhys factor is 17. That makes the band 0.75 eV wide at half its height in the cold, and 0.79 eV at 300 K. The two states' parabolas cross 4.3 eV up, which is the classical barrier to capture without light. Any error in DD-RSH-CAM's gap passes into these energies. This capture is at the level (+1/0), 6.08 eV above the valence-band top and 2.00 eV below the conduction-band bottom. That isn't among the levels above, since the state at a charge of +1 misses being stable by 0.29 eV where it comes nearest.", "In our tests on oxides of Zn, Cd or main-group metals, DD-RSH-CAM's gap was usually wider than the measured one, in nine of them by 0.7 eV on average. So this gap may be too wide, and levels may lie nearer one edge or both than is given."]}, "run_times": ["HSE06 single point, with a search for lower states, in our DFT code (80 atoms): 205 s on 8 vCPUs (AMD EPYC).", "HSE06 relaxation, with a search for lower states, in our DFT code, 6 runs (80 to 81 atoms): 130 to 1,514 s each on 8 vCPUs (AMD EPYC, Intel Xeon).", "HSE06 band edges of the host in our DFT code (80 atoms): 66 s on 16 vCPUs (AMD EPYC).", "HSE06 relaxation of the host's own cell in our DFT code (80 atoms): 94 s on 8 vCPUs (AMD EPYC).", "HSE06 band edges of the host in our DFT code (80 atoms): 434 s on 8 vCPUs (Intel Xeon).", "DD-RSH-CAM single point, with a search for lower states, in our DFT code, 2 runs (80 to 81 atoms): 325 to 640 s each on 8 vCPUs (AMD EPYC, Intel Xeon).", "DD-RSH-CAM relaxation, with a search for lower states, in our DFT code, 6 runs (80 to 81 atoms): 237 to 1,732 s each on 8 vCPUs (AMD EPYC).", "DD-RSH-CAM band edges of the host in our DFT code (80 atoms): 80 s on 16 vCPUs (AMD EPYC).", "DD-RSH-CAM relaxation of the host's own cell in our DFT code (80 atoms): 570 s on 8 vCPUs (Intel Xeon).", "DD-RSH-CAM band edges of the host in our DFT code (80 atoms): 540 s on 8 vCPUs (Intel Xeon).", "HSE06 relaxation, with a search for lower states, in our DFT code (81 atoms): 18 s on one H100.", "HSE06 single point, with a search for lower states, in our DFT code (81 atoms): 28 s on one H100.", "DD-RSH-CAM relaxation, with a search for lower states, in our DFT code (81 atoms): 28 s on one H100.", "HSE06 single point of a reference in our DFT code (2 atoms): 11 s on 8 vCPUs (AMD EPYC).", "r²SCAN single point, with a search for lower states, in our DFT code, 4 runs (80 to 81 atoms): 51 to 230 s each on 8 vCPUs (AMD EPYC 9755, Intel Xeon).", "r²SCAN single point of a reference in our DFT code (2 atoms): 3 s on 8 vCPUs (AMD EPYC)."]}